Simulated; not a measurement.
{"formula": "YbPt(CO3)2", "space_group": "P-1", "property": "relaxed structure and formation energy", "method": {"name": "r²SCAN", "program": "dft", "known_error": "On oxides and halides in our tests, it missed measured formation enthalpies by 0.07 eV per atom and volumes by 1% on average. Its competing phases and elements may have used any of our builds. Put on one zero, their energies agreed within 0.13 meV per atom in nine of ten, but about one magnetic run in fifty ended in another state."}, "notes": ["A learned potential took the relaxation's first steps, and DFT finished it. No distortion of lower symmetry was looked for, except any that an order of spins or orbitals brings, so the crystal may be unstable against one.", "The values with spin–orbit coupling rest on a further run, with no atom moved and the spins started along c. All the others leave it out.", "The hull is built from a list of measured and predicted phases of these elements, in the same method. Most of those were relaxed by a learned potential and then loosely by DFT, which in a few left the potential's cell as it was.", "In our tests the cohesive energies of 22 transition metals missed by 0.4 eV per atom on average, and a compound carries its elements' errors in proportion.", "A label such as O1 counts that element's sites, in the structure's order.", "Our list of phases has no other structure of this formula, so none was compared.", "r²SCAN binds trivalent Yb too weakly, by about 0.6 eV for each Yb atom beyond its usual error, and divalent YbCl₂ by 0.4, in our tests against measurement.", "r²SCAN can give a metal moments that are too large, or that the real one lacks, and can choose the wrong order."], "caution": "Some of these results are doubtful; see the notes after them.", "values": {"formation_energy_eV_per_atom": -1.643, "energy_above_hull_meV_per_atom": 137, "cohesive_energy_eV_per_atom": 5.64, "band_gap_eV": 0.0, "states_at_fermi_level_per_eV_per_atom": 0.48, "unenhanced_sommerfeld_coefficient_mJ_per_K2_per_mol_of_atoms": 1.14, "density_g_per_cm3": 6.54, "volume_Å3_per_atom": 12.4, "magnetic_order": "ferrimagnetic", "kind_of_order_is_decided_in_this_method": false, "net_moment_μB_per_formula_unit": 0.0, "formation_energy_with_spin_orbit_eV_per_atom": -1.638, "band_gap_with_spin_orbit_eV": 0.0, "states_at_fermi_level_with_spin_orbit_per_eV_per_atom": 0.69, "dimensions_of_bonding": 3, "is_polar": false, "nearest_neighbours_Å": {"C–O": 1.27, "Pt–O": 2.04, "Yb–O": 2.37}, "neighbours": {"Yb": "8 O at 2.37 to 2.56 Å", "Pt": "4 O (2 at 2.04 and 2 at 2.08 Å) [PtO₄ square]", "C": "3 O (1 at 1.27, 1 at 1.29 and 1 at 1.30 Å)", "O1": "1 C at 1.29 Å, 1 Pt at 2.04 Å (C–O–Pt 120°) and 1 Yb at 2.56 Å", "O2": "1 C at 1.30 Å, 1 Pt at 2.08 Å (C–O–Pt 112°) and 1 Yb at 2.37 Å", "O3": "1 C at 1.27 Å and 2 Yb at 2.40 and 2.50 Å"}, "shortest_distances_of_other_pairs_Å": {"Yb–Pt": 3.86}, "lowest_mixture_of_other_formulas": [{"formula": "CO2", "space_group": "Pa-3", "share_of_atoms": 0.487, "formation_energy_eV_per_atom": -1.365, "structure_is_from": "the Materials Project"}, {"formula": "Yb2O2(CO3)", "space_group": "Cmcm", "share_of_atoms": 0.3, "formation_energy_eV_per_atom": -2.774, "structure_is_by_analogy": true}, {"formula": "Yb2Pt2O7", "space_group": "Fd-3m", "share_of_atoms": 0.138, "formation_energy_eV_per_atom": -2.056, "structure_is_by_analogy": true}, {"formula": "Pt", "share_of_atoms": 0.075}], "energy_above_that_mixture_meV_per_atom": 137}, "structure": {"cell": {"a": 4.143, "b": 4.915, "c": 6.553, "alpha": 96.81, "beta": 95.55, "gamma": 109.02}, "sites": [["Yb", "1a", 0, 0, 0], ["Pt", "1g", 0, 0.5, 0.5], ["C", "2i", 0.5047, 0.3695, 0.7771], ["O", "2i", 0.183, 0.2768, 0.6988], ["O", "2i", 0.2779, 0.3975, 0.2723], ["O", "2i", 0.4082, 0.7663, 0.0867]], "relaxed_in": "r²SCAN", "before_relaxation": {"source": "a calculated one from the Alexandria database", "space_group": "P-1", "cell": {"a": 4.22, "b": 5.11, "c": 6.29, "alpha": 98.23, "beta": 96.13, "gamma": 109.72}, "sites": [["Yb", "1a", 0, 0, 0], ["Pt", "1g", 0, 0.5, 0.5], ["C", "2i", 0.499, 0.3536, 0.7707], ["O", "2i", 0.1741, 0.2806, 0.6966], ["O", "2i", 0.2797, 0.4121, 0.2719], ["O", "2i", 0.4185, 0.795, 0.1051]]}}, "notes_on_the_results": {"notes": ["The states at the Fermi level are averaged over about 0.1 eV. Its bands overlap so little that this average may be what gives it most of them, so they and the Sommerfeld coefficient are only rough.", "Through its 8 O, Yb shares edges with 2 Yb and 2 C, and corners with 4 Pt and 4 C. Through its 4 O, Pt shares corners with 4 Yb and 4 C. Through its 3 O, C shares an edge with 1 Yb, and corners with 2 Yb and 2 Pt.", "The formation energy is relative to fcc Yb, fcc Pt, graphite and O₂ molecules.", "The magnetic order is undecided, since the lowest states are too close to rank with confidence.", "It has no gap, as the valence and conduction bands overlap, by at least 0.04 eV. r²SCAN puts ytterbium's filled 4f states too high, which often closes a gap, and then makes its magnetic order unreliable. In that functional the crystal's electrons nearly fill whole bands, so the real one may well be a semiconductor.", "Spin–orbit coupling's change in the states at the Fermi level is so large that it may come from a sharp peak in the density of states, and is then unreliable.", "Its moment on Yb probably comes from its 4f states lying too high, since divalent Yb has none."]}, "run_times": {"relaxation_and_ground_state": ["The learned potential PET-MAD, first guess at the structure, which DFT may not use (10 atoms): 8 s on 4 vCPUs (AMD EPYC).", "r²SCAN single point, 2 runs (10 atoms): 16 s (144 k-points, light settings) and 17 s (80 k-points, spin-polarised) on 4 vCPUs (Intel Xeon).", "r²SCAN single point, 16 runs: from 7 s (10 atoms, 144 k-points, spin-polarised, light settings) to 51 s (10 atoms, 756 k-points, spin-polarised) on 16 vCPUs, summing to 4.7 min.", "r²SCAN relaxation, 3 runs (10 atoms): from 20 s (315 k-points, 9 steps) to 22 s (315 k-points, spin-polarised, 2 steps) on 16 vCPUs, summing to 63 s.", "r²SCAN single point with band energies, 2 runs (10 atoms, 768 k-points, spin-polarised): 48 s (bands at 60 k-points) and 51 s (bands at 914 k-points) on 16 vCPUs (Intel Xeon).", "r²SCAN single point with density of states (10 atoms, 144 k-points, 1,152-point k-mesh for the density of states, spin-polarised): 22 s on 16 vCPUs (Intel Xeon).", "r²SCAN+SOC single point with density of states (10 atoms, 144 k-points, 1,152-point k-mesh for the density of states): 46 s on 16 vCPUs (AMD EPYC).", "Together these used 2.3 vCPU-hours."]}}